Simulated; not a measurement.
{"formula": "Cs2NaZrI6", "space_group": "C2/m", "property": "refractive index and optical absorption", "method": {"name": "r²SCAN+rVV10 by independent particles, moved to HSE06's gap, without excitons, local fields, phonons or spin–orbit coupling", "program": "dft", "known_error": "We have no test on magnets, and in our tests on 54 other crystals with direct gaps over 1.2 eV, it missed the refractive index measured below the gap by 3% on average."}, "notes": ["The onsets share the error of HSE06's gap. We have no test on such magnets, and in our tests on 44 magnetic insulators of 3d metals HSE06 missed the measured gap by 0.7 eV on average.", "The remaining notes are on the crystal's structure and ground state.", "Without a U, the gap in r²SCAN+rVV10 of a compound with moments on an open d shell can be several times too narrow.", "r²SCAN+rVV10 can choose the wrong magnetic order, or give one to a crystal that really has none."], "caution": "Some of these results are doubtful; see the notes after them.", "values": {"refractive_index_at_long_wavelengths": 1.97, "electronic_permittivity": 3.89, "refractive_index_at_589_nm": 1.95, "refractive_index_at_589_nm_by_polarisation": {"at 22° from a": 1.88, "at 14° from c": 1.96, "along b": 1.99}, "birefringence_at_long_wavelengths": 0.026, "birefringence_at_589_nm": 0.11, "abbe_number": null, "onset_of_direct_absorption_at_1_per_μm_eV": 1.47, "onset_above_band_gap_eV": 0.23, "onset_of_direct_absorption_at_10_per_μm_eV": 3.89, "direct_absorption_at_589_nm_per_μm": 0.22, "efficiency_of_an_ideal_solar_cell_0.5_μm_thick_by_direct_absorption_percent": 11.1}, "structure": {"cell": {"a": 14.607, "b": 8.398, "c": 8.52, "beta": 125.63}, "sites": [["Cs", "4i", 0.2524, 0, 0.7506], ["Na", "2a", 0, 0, 0], ["Zr", "2d", 0, 0.5, 0.5], ["I", "4i", 0.2564, 0, 0.2059], ["I", "8j", 0.0261, 0.255, 0.2868]], "relaxed_in": "r²SCAN+rVV10", "starting_structure": "a calculated one from the Alexandria database"}, "ground_state": {"method": "r²SCAN+rVV10", "program": "dft", "energy_above_hull_meV_per_atom": 48, "magnetic_order": "antiferromagnetic", "kind_of_order_is_decided_in_this_method": false}, "notes_on_the_results": {"notes": ["Every transition is moved up by 0.88 eV, which makes the least direct gap 1.25 eV, as in HSE06. That is also its band gap, to within 0.02 eV.", "The transition across r²SCAN+rVV10's least direct gap is forbidden or nearly so: its Kane energy 2|p|²/m is under 0.01 eV. The first transition at that point whose mean Kane energy is 1 eV or more lies 2.72 eV higher.", "Some polarisation reaches 1 per μm at 1.46 eV, and each has done so by 1.92 eV. But they don't all reach it at once until 3.71 eV.", "Up to 8 eV, the mean ε₂, smoothed by 0.1 eV, has peaks of 0.71 at 1.6 eV, 2.9 at 4.4 eV, 2.7 at 5.9 eV and 6.2 at 7.5 eV.", "Light of 589 nm lies above the direct gap, so the index there is the real part of a complex one, which we haven't tested and which can change fast with the wavelength. The mean index rises by 0.0358 from 656 to 486 nm, for an Abbe number of 26.5, which doesn't count, since the crystal absorbs at or near those wavelengths.", "Sunlight (AM1.5G) offers 38.2 mA/cm² above the band gap of 1.24 eV, of which a film 500 nm thick on a mirror, with no reflection at its front, absorbs 13.2. With only the radiative loss of a perfect absorber with that gap, a film's efficiency would be 11.1%. That is as uncertain as the absorption near the edge.", "The shift exceeds the gap that it corrects, so the strength of the absorption near the edge is uncertain. Where that absorption is strong, the index is uncertain too, even at long wavelengths. In a magnet one shift for all transitions is crude, and those within an ion's own shell, which colour many such crystals, are missing. If p, d or f levels of I form a band edge, spin–orbit coupling mixes them, which can brighten a weak or forbidden transition, though not one that parity forbids, and can shrink the spread between polarisations.", "The remaining notes are on the crystal's structure and ground state.", "The crystal's relaxation began in space group Fm-3m with 10 atoms in the primitive cell, and didn't keep that symmetry.", "The magnetic order is undecided, since the states that were compared may fill their orbitals differently.", "The ground state's band edges weren't searched for again with spin–orbit coupling, so its gap with that may be too wide."]}, "run_times": {"this_property": ["HSE06 single point with band energies (20 atoms, 15 k-points, bands at 5 k-points, spin-polarised): 2.2 min on 32 vCPUs (Intel Xeon).", "r²SCAN+rVV10 single point with independent-particle optics (20 atoms, 64 k-points, 291 bands, k·p interpolation between the k-points, spin-polarised): 4.9 min on 16 vCPUs (Intel Xeon).", "r²SCAN+rVV10 single point with independent-particle optics (20 atoms, 64 k-points, 1 k-point for the optics, 39 empty bands, spin-polarised): 1.9 min on 16 vCPUs (Intel Xeon).", "Together these used 3.0 vCPU-hours."]}}